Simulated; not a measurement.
{"formula": "Ni2RhCu5", "space_group": "C2/m", "property": "Bader charges", "method": {"name": "r²SCAN, with Bader's analysis of the density", "program": "our DFT code", "known_error": "In our tests on over 100 crystals, our DFT code's and VASP's mean charges of an element differed by 0.01 e in the median, and by about 0.3 e at most, in perchlorates, where our DFT code's match a calculation with all the electrons."}, "notes": ["Sites are numbered by element in the order of the structure's list, and are given only where an element's atoms differ by 0.05 e or more.", "A Bader charge is not an oxidation state: in a salt it's usually smaller, and in an alloy it also counts how the atoms share the space.", "Our own script averages the atoms' charges, and gives any maximum of the density on a bond between two like atoms of a non-metal or metalloid to those atoms.", "Electrons between the atoms, as in an electride, count as an atom's unless the density has a maximum there."], "caution": "The crystal's structure or ground state is in some doubt; see the notes after the results.", "values": {"mean_charges_e": {"Ni": 0.01, "Rh": -0.35, "Cu": 0.06}, "charges_of_unlike_sites_e": {"Cu1": 0.02, "Cu2": 0.1, "Cu3": 0.05}, "mean_basin_volumes_Å3": {"Ni": 11.2, "Rh": 15.0, "Cu": 11.0}}, "structure": {"cell": {"a": 8.062, "b": 3.579, "c": 7.137, "beta": 116.27}, "sites": [["Ni", "4i", 0.4998, 0, 0.7485], ["Rh", "2a", 0, 0, 0], ["Cu", "2c", 0, 0, 0.5], ["Cu", "4i", 0.2462, 0, 0.8686], ["Cu", "4i", 0.2539, 0, 0.3806]], "relaxed_in": "r²SCAN", "starting_structure": "a calculated one from the Alexandria database"}, "ground_state": {"method": "r²SCAN", "program": "our DFT code", "energy_above_hull_meV_per_atom": 66, "magnetic_order": "antiferromagnetic", "kind_of_order_is_decided_in_this_method": false}, "notes_on_the_results": {"notes": ["The remaining notes are on the crystal's structure and ground state.", "The magnetic order is undecided, since the lowest states are too close to rank with confidence. DFT often gives a metal weak moments that the real one lacks, so this one's may not be real.", "The ground state leaves out spin–orbit coupling, which is strong on Rh, and can change or remove the moments, and with them the order and any gap."]}, "run_times": {"this_property": ["Our DFT code, r²SCAN single point with Bader charges (16 atoms, 480 k-points, spin-polarised): 80 s on 16 vCPUs (AMD EPYC)."]}}